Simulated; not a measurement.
{"property": "adsorption energy", "adsorbate": "RuCp2", "adsorbate_name": "bis(cyclopentadienyl)ruthenium", "adsorbate_formula": "C10H10Ru", "surface": "W(110), with half a layer of O in threefold hollows (2×1)", "series": ["Adsorption of compounds of Ru on W(110), with half a layer of O in threefold hollows (2×1), changing the ligands", "Adsorption of the compounds MCp2 on W(110), with half a layer of O in threefold hollows (2×1), changing the central atom M", "Adsorption of RuCp2 on metals with adsorbed O, changing the metal, with its usual cover of O"], "definition": "The energy of the slab with one adsorbate, less those of the relaxed clean slab and the free adsorbate, so that a negative one means binding. It has no zero-point, thermal or spin–orbit term.", "method": "Plane-wave PAW DFT, with a dipole correction and Gaussian smearing of 0.2 eV, extrapolated to none. r²SCAN+rVV10 relaxed the slabs at a cutoff of 570 eV with a Γ-centred 3×3 mesh. rev-vdW-DF2 and vdW-DF2 each relaxed the lowest structure and its references again, with no search of its own (so a looser form may be lower in it) and with the slab scaled to its own lattice, at 510 eV (570 for vdW-DF2). The free adsorbate is in a box, at Γ with 0.01 eV of smearing, relaxed from a conformer that the learned potential OrbMol chose. The DFT code's cutoffs are the middle of a smooth edge, and its single points have its search for lower electronic states. The slab's runs have no spin, and that with the adsorbate was tested for a magnetic state.", "slab": "The slab was cut from the bulk crystal, with 4 atomic layers. The lowest 2 are held at the bulk's places. Its cell has 64 W and 8 O, and one adsorbate on one side, which is 0.88 per nm².", "search": "The learned potential PET-MAD with D3 and another learned potential proposed poses from 240 starts and 48 further moves. DFT took a few steps in 14 trials, and went on to relax 4. The search was for the whole molecule, and didn't look for its reactions, whose products may lie much lower. A further search with PET-MAD, from 80 more starts, let the molecule's ligands slip on its metal, and DFT's trials include its best whole poses. Starts were put in contact, so a barrier may lie between the gas and a structure here.", "known_errors": "This sort of face wasn't checked against measurements. On others r²SCAN+rVV10 mostly bound small adsorbates too strongly, with mean errors of 23% for atoms, radicals and CO on bare metals, 31% for other molecules there and 41% on bare conducting compounds. Against the RPA on its own structures, on Cu, Ru, Mo and TiN, r²SCAN+rVV10 bound molecules more strongly by 0.42 eV on average (44%, in 38 cases), and atoms and radicals by 0.45 eV (12%, in 17). rev-vdW-DF2 did so by 21% and 13%. In 70 random cases, two searches that were at least as thorough as this one differed by over 0.05 eV in five (by up to 1.2 eV, or about 50%), and in a sixth only one of them found a minimum with the molecule whole. So a lower structure is missed in a few per cent or more. In 25 cases, 1.3 to 2 times the area moved the energy by 0.02 eV on average (1%), and 0.19 at most. On ten metallic faces two more held layers moved CO's and O's energies by 0.06 eV on average (2%), and by 0.13 at most.", "adsorption_energy_eV": {"r²SCAN+rVV10": -0.76, "rev-vdW-DF2": -0.6, "vdW-DF2": -0.55}, "agreement": "The 3 functionals agree on the sign. They span 0.21 eV, or 28% of r²SCAN+rVV10's value.", "log10_of_the_desorption_rate_per_s": {"about": "Only an estimate, which takes the binding energy for the barrier. Its prefactor of 1e16 per second is assumed, and could be off by two or three powers of ten. Each 0.1 eV of error in the energy is about another, and r²SCAN+rVV10 mostly binds too strongly, so the true rate is probably higher, and may lie outside the range. A reaction may come first.", "150 °C": {"r²SCAN+rVV10": 7, "range_over_the_functionals": [7, 9]}, "300 °C": {"r²SCAN+rVV10": 9, "range_over_the_functionals": [9, 11]}}, "in_r²SCAN+rVV10": {"geometry": {"about": "A bond here is a distance within 0.4 Å of the sum of two covalent radii, or 0.3 Å with H.", "binding": "No atom of it is within bonding distance of the surface, and it has no ordinary hydrogen bond.", "pair_that_comes_nearest_to_a_bond_ang": {"adsorbate C to surface W": 3.29}, "height_of_its_lowest_C_over_the_outermost_O_ang": 2.0, "its_most_changed_bonds_free_and_adsorbed_ang": {"C–C": [[1.429, 1.439], [1.429, 1.434], [1.429, 1.433], [1.429, 1.427]]}, "largest_move_in_the_slab_but_for_H_ang": {"O": 0.04}, "shortest_distance_to_its_periodic_images_ang": 6.45}, "parts_of_the_energy_eV": {"straining_the_slab": 0.02, "straining_the_adsorbate": 0.01, "between_its_periodic_images_without_the_slab": 0.0, "joining_the_two_in_those_shapes": -0.79}, "rVV10's_term_within_the_whole_eV": -0.53, "bader_charges_e": {"net_on_the_adsorbate's_atoms": 0.08}, "dipole_of_the_free_adsorbate_debye": 0.0, "work_function_clean_and_covered_eV": [5.13, 4.45], "d_band_centre_of_the_clean_site_from_the_fermi_level_eV": {"W": -0.18}, "structure": {"about": "In Å, from the slab's nearest atom, with z along the outward normal.", "cell_ang": [[10.951, 0.0, 0.0], [-3.65, 10.325, 0.0], [0.0, 0.0, 29.0]], "adsorbate": ["Ru -3.11 1.25 4.03", "C -3.31 -0.21 2.42", "C -2.45 0.85 1.99", "C -3.22 2.07 2.01", "C -4.54 1.75 2.46", "C -4.59 0.34 2.70", "H -3.04 -1.25 2.50", "H -1.40 0.76 1.75", "H -2.84 3.06 1.79", "H -5.36 2.44 2.56", "H -5.46 -0.21 3.02", "C -1.45 1.42 5.42", "C -2.31 0.37 5.85", "C -3.60 0.93 6.12", "C -3.52 2.34 5.87", "C -2.19 2.64 5.43", "H -0.41 1.31 5.13", "H -2.05 -0.68 5.94", "H -4.47 0.40 6.47", "H -4.32 3.05 5.98", "H -1.82 3.61 5.16"], "nearest_atoms_of_the_slab": ["O 0.00 0.00 0.00", "O -0.89 2.60 -0.01", "O -6.40 2.58 0.00", "O -5.50 0.00 -0.02", "O -1.83 5.16 0.00", "O -4.57 -2.58 0.00", "W -2.36 1.75 -1.17", "W -3.27 4.35 -1.20", "W -1.44 -0.83 -1.20", "W 0.50 1.65 -1.15", "W -4.98 1.65 -1.14", "W -4.07 -0.93 -1.14"]}}, "as_the_other_functionals_relaxed_it": {"rev-vdW-DF2": {"lattice_longer_by_percent": 0.3, "distance_from_its_C_to_W_ang": 3.34}, "vdW-DF2": {"lattice_longer_by_percent": 2.7, "distance_from_its_C_to_W_ang": 3.75}}, "orbital_levels_from_the_vacuum_eV": {"about": "An empty level within 1.2 eV of the vacuum is left out.", "r²SCAN+rVV10": {"free_adsorbate": {"highest_filled": -4.82}}}, "runs_below": "They are those on the slab with its adsorbate, and any that ran out of memory. The references' had like inputs, and are left out with their warnings. The first steps were stopped after six on purpose, which the DFT code can call a failure.", "run_times": ["relaxations with a learned potential, and not DFT (93 atoms): 22 s on one shared H100.", "search for poses with the learned potential PET-MAD-S 1.6.0 and D3, 2 runs (93 atoms): 854 to 1,668 s each on 16 vCPUs (AMD EPYC).", "r²SCAN+rVV10 first steps from several poses in the DFT code, 4 runs (93 atoms): 1,578 to 2,920 s each on 8 vCPUs (AMD EPYC).", "r²SCAN+rVV10 relaxation, 4 runs (93 atoms): 533 to 2,698 s each on 8 vCPUs (AMD EPYC).", "r²SCAN+rVV10 single point (93 atoms): 1,353 s on 16 vCPUs (Intel Xeon).", "run in the DFT code that needed more memory, 2 runs: 171 to 581 s each on 8 vCPUs (AMD EPYC, Intel Xeon).", "rev-vdW-DF2 relaxation (93 atoms): 905 s on 8 vCPUs (AMD EPYC).", "rev-vdW-DF2 single point (93 atoms): 97 s on 16 vCPUs (AMD EPYC).", "vdW-DF2 relaxation (93 atoms): 1,816 s on 16 vCPUs (Intel Xeon).", "vdW-DF2 single point (93 atoms): 114 s on 16 vCPUs (AMD EPYC)."]}